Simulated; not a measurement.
{"formula": "TlSbS2", "space_group": "P2/c", "property": "relaxed structure and ground state", "method": {"name": "RPBE", "program": "dft", "in_general": "The crystal is relaxed with density functional theory in a plane-wave PAW code, using RPBE, a GGA functional, with spin. DFT starts from a learned potential's guess (PET-MAD or PET-OMat) where that lies near the starting structure, and from the starting structure too where the guess goes far. A few collinear magnetic orders are tried wherever a moment survives, and the relaxation keeps the starting symmetry unless such an order lowers it. All this is at 0 K, for perfectly ordered crystals, without zero-point energy, spin–orbit coupling, a Hubbard U or long-range dispersion forces.", "caveats": ["Spin–orbit coupling, which is left out, may narrow this gap. In our tests on 202 insulators with thallium, pooled over methods from PBE and r²SCAN to hybrids and G₀W₀, it took 0.15 eV off the gap in the median, and up to 1.0."]}, "structure": {"cell": {"a": 6.69, "b": 7.725, "c": 13.296, "beta": 114.59}, "sites": [["Tl", "4g", 0.1289, 0.237, 0.1233], ["Sb", "4g", 0.4194, 0.1539, 0.8716], ["S", "4g", 0.2247, 0.1543, 0.645], ["S", "4g", 0.3598, 0.1561, 0.3879]], "relaxed_in": "RPBE", "starting_structure": "a measured one from the Crystallography Open Database", "before_relaxation": {"space_group": "P-1", "cell": {"a": 6.123, "b": 6.293, "c": 11.838, "alpha": 101.34, "beta": 98.39, "gamma": 103.21}, "sites": [["Tl", "2i", 0.0616, 0.3084, 0.1619], ["Tl", "2i", 0.3944, 0.7154, 0.582], ["Sb", "2i", 0.0961, 0.2163, 0.6583], ["Sb", "2i", 0.4641, 0.7844, 0.093], ["S", "2i", 0.088, 0.18, 0.4044], ["S", "2i", 0.132, 0.221, 0.8806], ["S", "2i", 0.485, 0.811, 0.8603], ["S", "2i", 0.499, 0.778, 0.3231]]}}, "values": {"volume_Å3_per_atom": 39.05, "density_g_per_cm3": 4.15, "formation_energy_eV_per_atom": -0.356, "band_gap_eV": 2.01, "least_direct_gap_eV": 2.04, "magnetic_order": "none"}, "measured": ["The calculation began from the structure of COD 9007704 (Rey et al., Acta Crystallographica C, 1983, doi:10.1107/S0108270183007040)."], "notes_on_the_results": {"notes": ["Relaxed TlSbS₂: space group P2/c, 16 atoms in the primitive cell, 39.05 Å³ per atom, 4.15 g/cm³", "The crystal began in space group P-1 with 16 atoms in the primitive cell, and ended within 0.03 Å of this higher symmetry.", "Neighbours: Tl has 5 S at 3.08 to 3.54 Å. Sb has 4 S at 2.45 to 2.91 Å [SbS₄, with angles of 86 to 178°]. S1 has 2 Sb at 2.48 and 2.74 Å (94° apart) and 2 Tl at 3.08 and 3.42 Å. S2 has 2 Sb at 2.45 and 2.91 Å (94° apart) and 3 Tl (1 at 3.26, 1 at 3.27 and 1 at 3.54 Å). The shortest Sb–Sb distance is 3.81 Å.", "The strongest bonds, judged by their lengths, form layers, and the shortest contact between those is Tl–S at 4.74 Å.", "DFT ends in this structure from the starting structure.", "Formation energy: −0.356 eV per atom, from hcp Tl (space group P6_3/mmc), rhombohedral Sb (space group R-3m) and orthorhombic S₈ (space group Fddd).", "Magnetism: no moments survive from a start with parallel spins.", "Band gap (RPBE): 2.01 eV, indirect, from a point near k = (0.39, 0.5, −0.18) to a point near k = (0.47, 0.44, −0.69). At their nearest, the two edges' k-points lie 0.15 Å⁻¹ apart. The least direct gap is 2.04 eV, at a point near k = (0.48, 0.5, −0.25). Spin–orbit coupling, which is left out, may narrow this gap. In our tests on 202 insulators with thallium, pooled over methods from PBE and r²SCAN to hybrids and G₀W₀, it took 0.15 eV off the gap in the median, and up to 1.0. Here k is in the reciprocal axes of the conventional cell."]}, "run_times": {"this_calculation": ["RPBE single point, 2 runs (16 atoms, 24 k-points, spin-polarised): 77 to 79 s each on 4 vCPUs (Intel Xeon).", "RPBE relaxation, 8 runs (16 atoms): from 3 s (12 k-points, 2 steps) to 23 s (24 k-points, 20 steps) on 16 vCPUs, summing to 86 s.", "RPBE single point with band energies, 3 runs (16 atoms, 18 k-points): from 8 s (bands at 45 k-points) to 34 s (bands at 92 k-points) on 16 vCPUs (AMD EPYC), summing to 52 s.", "RPBE single point with band energies (16 atoms, 18 k-points, bands at 15 k-points): 16 s on 4 vCPUs (Intel Xeon).", "Together these used 48 vCPU-minutes."]}}